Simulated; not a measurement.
{"title": "Infrared bands before and after a step. First ligand exchange, on α-cristobalite SiO₂(101) with 4.9 single silanols per nm²: Ir(MeCp)(chd) binds at O–H and loses MeCp as MeCpH", "sort": "first ligand exchange", "process": "Steps of this sort occur in a precursor's half-cycle of atomic layer deposition. These molecules and this surface are one of many combinations that were calculated for comparison, and need not be a working process.", "equation": "O–H* + Ir(MeCp)(chd) → O–Ir(chd)* + MeCpH", "notation": "A star marks what is bound to the surface. MeCp is methylcyclopentadienyl and chd is 1,3-cyclohexadiene.", "surface": "α-cristobalite SiO₂(101) with 4.9 single silanols per nm²", "molecules": ["Ir(MeCp)(chd), (1,3-cyclohexadiene)(methylcyclopentadienyl)iridium", "MeCpH, 1-methylcyclopentadiene"], "method": {"structures": "The slab was cut from the bulk crystal, with two sheets of tetrahedra. Its lowest layers are held at the bulk's places, and their cut bonds are capped with H. Its top was annealed with the learned potential PET-MAD-S 1.6, and r²SCAN+rVV10 then chose among several forms. The cell has r²SCAN+rVV10's own lattice constants. A learned potential (or in a few steps a rule) proposed the step's product, and r²SCAN+rVV10 in our DFT code relaxed it and the surface before the step. Lower forms may exist. The periodic cell is 12.86 by 12.86 Å at 99°, with about 10 Å of vacuum along z. For this record each method relaxed all but the 40 held atoms again, in that same cell, by our quasi-Newton optimiser on VASP's forces, to 0.015 eV/Å unless a doubt says otherwise.", "dft": "Plane-wave PAW DFT in VASP 6.6.1, with a cutoff of 520 eV, the Γ point alone, Gaussian smearing of 0.01 eV, a dipole correction, and no spin unless a note says so. A value is r²SCAN+rVV10's unless it names another method.", "vibrations": "Each method's force constants are from central differences of its forces, at ±0.03 Å, or ±0.015 Å for an H on C, N, O, F or another H. Only the atoms whose positions are listed move: the added and the reacting groups, some other groups whose bond to H the step stretches, shortens or turns, and some of the atoms that hold them. The others are held in place, and atoms that a translation of the slab relates share their constants.", "bands": "A band gathers nearby modes with one assignment, and gives their summed intensity and their mean wavenumber, weighted by the intensities of r²SCAN+rVV10's modes. Another method's modes, and those with every moving H replaced by D, are matched by overlap, and left out where that is poor. Modes under 300 cm⁻¹ aren't given, nor the slab's own, nor most that are dark because like groups move out of phase. A band's coupling is the kinetic energy that the held neighbours would have as free masses, as a share of its own. It's stated from 4%, where the band is less sure, and the band is left out from 8%, or from 30% for a ligand's own motion. Some that are given still lie among the slab's own phonons, and would mix with them.", "assignments": "Our code makes the assignments, by each bond's share of the potential energy and the bends' kinetic energies. Shares are rough for bends, and for bonds in a ring or a bridge, so a name with a share under half is unsure too. “On” lists a group's bonded neighbours, and a dash says nothing of a bond's order. Symmetric and antisymmetric compare a bridge's bonds to like atoms, and otherwise the like bonds of the atom that is named first. A skeletal bend changes the directions of the named atom's bonds to heavy atoms. Its share is scaled down above 1100 cm⁻¹, where such motion is mostly recoil. A group is called hydrogen-bonded if its H points towards a C, N, O or F within 2.2 Å, and weakly so within 2.6 Å. Those limits are 2.3 and 2.9 Å for a heavier chalcogen or halogen, and 1.8 and 2.05 Å for a hydride. A force constant is the Cartesian one between the bond's two atoms, along the bond, and not a valence one.", "intensities": "An intensity is the usual double-harmonic one, per mole of cells, for only the named directions of the field. The normal one is from the slope of the whole cell's dipole, so it includes the slab's screening, and is that for a field in the vacuum. That slope is found from the forces in fields of ±0.1 V/Å in PBEsol, and otherwise from the displacements. The in-plane one sums both directions, from PBEsol's Born charges by perturbation theory, with no dipole correction. These are rough on so few k-points, and what their sum misses zero by is taken off the slab's own heavy atoms. ", "anharmonicity": "“With anharmonicity” is an estimate for stretches of H, which takes each bond as a Morse oscillator whose exponent is from DFT's forces at ±0.06 Å, with one exponent for all of a carbon's H. It's rough for hydrogen-bonded groups."}, "known_errors": ["Against 27 measured bands of groups on oxides and nitrides, mostly as powders or films, r²SCAN+rVV10's wavenumbers (with anharmonicity for stretches of H, and otherwise harmonic) are a median 1.5% off, or 27 cm⁻¹, with 11 too high. 25 are within 6%, and the worst is 9% off. Of 24 differences of 20 cm⁻¹ or more between like bands, 19 have the right sign, and their median error is 60%. 2 more measured bands couldn't be matched with a calculated one. 1 hadn't finished, and couldn't turn the verdict. That missed our marks, which were a median of 2.5%, nine in ten within 6%, four signs in five, and differences to 50%.", "Intensities weren't checked on surfaces. In 21 measured bands of 8 small gases, r²SCAN+rVV10's are a median 18% off, and lie between 0.7 and 1.6 times the measured ones, which are themselves unsure by 10 to 20%.", "The former's intensities of over 10 km/mol changed by a median of under 1% (at most 87%).", "The former's intensities of over 10 km/mol changed by a median 3% (at most 25%).", "Wavenumbers are unscaled, and are for this one structure at rest, with its periodic images moving in phase. Overtones, Fermi resonances, line widths, temperature, other conformers and sites, and coupling to groups that are held are all left out."], "before_the_step": {"moving_atoms": "Si₂H₂O₂", "modes_given": "6 of 18", "bands": [{"assignment": "O–H stretch of weakly hydrogen-bonded OH on Si", "at": "O105", "modes": 1, "harmonic_per_cm": {"r²SCAN+rVV10": 3773, "rev-vdW-DF2": 3623, "PBEsol": 3589}, "with_anharmonicity_per_cm": 3582, "harmonic_with_D_per_cm": 2748, "bond_Å": {"r²SCAN+rVV10": 0.964, "rev-vdW-DF2": 0.976, "PBEsol": 0.979}, "force_constant_eV_per_Å2": 48.9, "hydrogen_bond": "2.55 Å from H to O"}, {"assignment": "O–H stretch of weakly hydrogen-bonded OH on Si", "at": "O98", "modes": 1, "harmonic_per_cm": {"r²SCAN+rVV10": 3697, "rev-vdW-DF2": 3540, "PBEsol": 3494}, "with_anharmonicity_per_cm": 3500, "harmonic_with_D_per_cm": 2693, "bond_Å": {"r²SCAN+rVV10": 0.968, "rev-vdW-DF2": 0.981, "PBEsol": 0.984}, "force_constant_eV_per_Å2": 47.1, "hydrogen_bond": "2.30 Å from H to O"}, {"assignment": "bend of OH on Si", "at": "O98", "share_percent": 60, "mixed_with": "Si–O stretch of OH on Si (22%); motion of the slab's own bonds (17%)", "modes": 1, "harmonic_per_cm": {"r²SCAN+rVV10": 982, "rev-vdW-DF2": 975, "PBEsol": 990}, "normal_intensity_km_per_mol": {"r²SCAN+rVV10": 0.7, "rev-vdW-DF2": 5.8, "PBEsol": 6.5}}, {"assignment": "Si–O stretch of OH on Si", "at": "O105", "share_percent": 45, "mixed_with": "bend of OH on Si (32%); motion of the slab's own bonds (23%)", "modes": 1, "harmonic_per_cm": {"r²SCAN+rVV10": 954, "rev-vdW-DF2": 941, "PBEsol": 951}, "normal_intensity_km_per_mol": {"r²SCAN+rVV10": 0.5, "rev-vdW-DF2": 7.3, "PBEsol": 9.4}, "bond_Å": {"r²SCAN+rVV10": 1.629, "rev-vdW-DF2": 1.644, "PBEsol": 1.641}, "force_constant_eV_per_Å2": 26.5}, {"assignment": "Si–O stretch of OH on Si", "at": "O98 O105", "share_percent": 59, "mixed_with": "bend of OH on Si (24%); motion of the slab's own bonds (18%)", "modes": 2, "harmonic_per_cm": {"r²SCAN+rVV10": 905, "rev-vdW-DF2": 879, "PBEsol": 891}, "range_per_cm": [894, 912], "by_field_per_cm": {"normal": 909, "in_plane": 901}, "bond_Å": {"r²SCAN+rVV10": 1.63, "rev-vdW-DF2": 1.645, "PBEsol": 1.642}, "force_constant_eV_per_Å2": 26.2}], "strongest_left_out_for_their_coupling": ["torsion of OH on Si"], "agreement": "rev-vdW-DF2's wavenumbers lie a mean 2.6% below r²SCAN+rVV10's, and it agrees on the order of 4 of 4 pairs of bands 20 to 200 cm⁻¹ apart. PBEsol's wavenumbers lie a mean 2.3% below r²SCAN+rVV10's, and it agrees on the order of 4 of 4 pairs of bands 20 to 200 cm⁻¹ apart.", "positions_Å": "Si74 1.21 10.66 11.13; Si81 4.99 12.28 11.49; O98 1.45 11.35 12.60; H102 2.36 11.31 12.93; O105 4.64 11.54 12.91; H109 5.03 10.68 13.07"}, "after_the_step": {"moving_atoms": "IrSi₂C₆H₉O₂", "modes_given": "39 of 60", "bands": [{"assignment": "O–H stretch of weakly hydrogen-bonded OH on Si", "at": "O105", "modes": 1, "harmonic_per_cm": {"r²SCAN+rVV10": 3791, "rev-vdW-DF2": 3653, "PBEsol": 3624}, "with_anharmonicity_per_cm": 3602, "harmonic_with_D_per_cm": 2761, "bond_Å": {"r²SCAN+rVV10": 0.963, "rev-vdW-DF2": 0.974, "PBEsol": 0.977}, "force_constant_eV_per_Å2": 49.5, "hydrogen_bond": "2.60 Å from H to O"}, {"assignment": "C–H stretch of CH on two C and Ir", "at": "C129 C130 C131 C132", "modes": 4, "harmonic_per_cm": {"r²SCAN+rVV10": 3146, "rev-vdW-DF2": 3062, "PBEsol": 3073}, "range_per_cm": [3111, 3176], "by_field_per_cm": {"normal": 3172, "in_plane": 3130}, "with_anharmonicity_per_cm": 3017, "harmonic_with_D_per_cm": 2326, "normal_intensity_km_per_mol": {"r²SCAN+rVV10": 6.9, "rev-vdW-DF2": 6.4, "PBEsol": 4.4}, "in_plane_intensity_km_per_mol": {"PBEsol": 9.9}, "bond_Å": {"r²SCAN+rVV10": 1.086, "rev-vdW-DF2": 1.095, "PBEsol": 1.097}, "force_constant_eV_per_Å2": 32.1}, {"assignment": "antisymmetric C–H stretch of CH₂ on two C", "at": "C127 C128", "modes": 2, "harmonic_per_cm": {"r²SCAN+rVV10": 3071, "rev-vdW-DF2": 2986, "PBEsol": 2993}, "range_per_cm": [3061, 3084], "with_anharmonicity_per_cm": 2940, "harmonic_with_D_per_cm": 2271, "normal_intensity_km_per_mol": {"r²SCAN+rVV10": 5.9, "rev-vdW-DF2": 4.7, "PBEsol": 4.9}, "in_plane_intensity_km_per_mol": {"PBEsol": 1.1}, "bond_Å": {"r²SCAN+rVV10": 1.093, "rev-vdW-DF2": 1.102, "PBEsol": 1.104}, "force_constant_eV_per_Å2": 29.7}, {"assignment": "C–H stretch of CH₂ on two C", "at": "C127", "share_percent": 63, "mixed_with": "symmetric C–H stretch of CH₂ on two C (37%)", "modes": 1, "harmonic_per_cm": {"r²SCAN+rVV10": 3013, "rev-vdW-DF2": 2925, "PBEsol": 2944}, "with_anharmonicity_per_cm": 2882, "harmonic_with_D_per_cm": 2197, "normal_intensity_km_per_mol": {"r²SCAN+rVV10": 3.3, "rev-vdW-DF2": 4.2, "PBEsol": 2.1}, "in_plane_intensity_km_per_mol": {"PBEsol": 29}, "bond_Å": {"r²SCAN+rVV10": 1.097, "rev-vdW-DF2": 1.106, "PBEsol": 1.107}, "force_constant_eV_per_Å2": 28.7}, {"assignment": "symmetric C–H stretch of CH₂ on two C", "at": "C128", "share_percent": 63, "mixed_with": "C–H stretch of CH₂ on two C (37%)", "modes": 1, "harmonic_per_cm": {"r²SCAN+rVV10": 3001, "rev-vdW-DF2": 2914, "PBEsol": 2935}, "with_anharmonicity_per_cm": 2871, "harmonic_with_D_per_cm": 2187, "normal_intensity_km_per_mol": {"r²SCAN+rVV10": 2.3, "rev-vdW-DF2": 1.4, "PBEsol": 1.5}, "in_plane_intensity_km_per_mol": {"PBEsol": 16}, "bond_Å": {"r²SCAN+rVV10": 1.097, "rev-vdW-DF2": 1.107, "PBEsol": 1.107}, "force_constant_eV_per_Å2": 28.6}, {"assignment": "scissor of CH₂ on two C", "at": "C127 C128", "share_percent": 40, "mixed_with": "bend of CH on two C and Ir (25%); C–C stretch of CH on two C and Ir (20%)", "modes": 3, "harmonic_per_cm": {"r²SCAN+rVV10": 1464, "rev-vdW-DF2": 1424, "PBEsol": 1413}, "range_per_cm": [1440, 1479], "normal_intensity_km_per_mol": {"r²SCAN+rVV10": 2.6, "rev-vdW-DF2": 2.1, "PBEsol": 1.2}, "in_plane_intensity_km_per_mol": {"PBEsol": 7.1}}, {"assignment": "C–C stretch of CH on two C and Ir", "at": "C131", "share_percent": 40, "mixed_with": "scissor of CH₂ on two C (19%); bend of CH on two C and Ir (17%)", "modes": 1, "harmonic_per_cm": {"r²SCAN+rVV10": 1457, "rev-vdW-DF2": 1419, "PBEsol": 1405}, "normal_intensity_km_per_mol": {"r²SCAN+rVV10": 0.8, "rev-vdW-DF2": 0.9, "PBEsol": 1.5}, "in_plane_intensity_km_per_mol": {"PBEsol": 17}, "bond_Å": {"r²SCAN+rVV10": 1.422, "rev-vdW-DF2": 1.428, "PBEsol": 1.427}, "force_constant_eV_per_Å2": 30.2}, {"assignment": "wag of CH₂ on two C", "at": "C127 C128", "share_percent": 45, "mixed_with": "bend of CH on two C and Ir (32%); C–C stretch of CH₂ on two C (17%)", "modes": 1, "harmonic_per_cm": {"r²SCAN+rVV10": 1351, "rev-vdW-DF2": 1316, "PBEsol": 1304}, "harmonic_with_D_per_cm": 1170, "normal_intensity_km_per_mol": {"r²SCAN+rVV10": 0.6, "rev-vdW-DF2": 0.5, "PBEsol": 0.5}, "in_plane_intensity_km_per_mol": {"PBEsol": 5.7}}, {"assignment": "wag of CH₂ on two C", "at": "C127 C128", "share_percent": 33, "mixed_with": "C–C stretch of CH₂ on two C (32%); C–C stretch of CH on two C and Ir (18%)", "modes": 1, "harmonic_per_cm": {"r²SCAN+rVV10": 1282, "rev-vdW-DF2": 1251, "PBEsol": 1256}, "normal_intensity_km_per_mol": {"r²SCAN+rVV10": 0.7, "rev-vdW-DF2": 0.6, "PBEsol": 0.5}, "in_plane_intensity_km_per_mol": {"PBEsol": 1.7}}, {"assignment": "twist of CH₂ on two C", "at": "C127 C128", "share_percent": 74, "modes": 1, "harmonic_per_cm": {"r²SCAN+rVV10": 1259, "rev-vdW-DF2": 1218, "PBEsol": 1205}, "normal_intensity_km_per_mol": {"r²SCAN+rVV10": 0.2, "rev-vdW-DF2": 0.2, "PBEsol": 0.2}, "in_plane_intensity_km_per_mol": {"PBEsol": 4.3}}, {"assignment": "twist of CH₂ on two C", "at": "C127 C128", "share_percent": 74, "mixed_with": "bend of CH on two C and Ir (18%)", "modes": 1, "harmonic_per_cm": {"r²SCAN+rVV10": 1202, "rev-vdW-DF2": 1167, "PBEsol": 1154}, "harmonic_with_D_per_cm": 930, "normal_intensity_km_per_mol": {"r²SCAN+rVV10": 0.0, "rev-vdW-DF2": 0.1, "PBEsol": 0.2}, "in_plane_intensity_km_per_mol": {"PBEsol": 24}}, {"assignment": "bend of CH on two C and Ir", "at": "C129 C130 C131 C132", "share_percent": 60, "modes": 3, "harmonic_per_cm": {"r²SCAN+rVV10": 1112, "rev-vdW-DF2": 1084, "PBEsol": 1076}, "range_per_cm": [1084, 1144], "harmonic_with_D_per_cm": 829}, {"assignment": "bend of CH on two C and Ir", "at": "C129 C132", "share_percent": 54, "mixed_with": "skeletal bend at CH on two C and Ir (29%)", "modes": 1, "harmonic_per_cm": {"r²SCAN+rVV10": 1038, "rev-vdW-DF2": 1004, "PBEsol": 999}}, {"assignment": "rock of CH₂ on two C", "at": "C127 C128", "share_percent": 38, "mixed_with": "bend of CH on two C and Ir (19%)", "modes": 1, "harmonic_per_cm": {"r²SCAN+rVV10": 1031, "rev-vdW-DF2": 1008}}, {"assignment": "mixed bend of CH₂ and C–C stretch", "modes": 1, "harmonic_per_cm": {"r²SCAN+rVV10": 1029, "rev-vdW-DF2": 997}, "normal_intensity_km_per_mol": {"r²SCAN+rVV10": 0.4, "rev-vdW-DF2": 0.0}}, {"assignment": "bend of CH on two C and Ir", "at": "C129 C132", "share_percent": 37, "mixed_with": "Si–O stretch of OH on Si (22%)", "modes": 1, "harmonic_per_cm": {"r²SCAN+rVV10": 978, "rev-vdW-DF2": 952, "PBEsol": 943}}, {"assignment": "Si–O stretch of OH on Si", "at": "O105", "share_percent": 50, "mixed_with": "motion of the slab's own bonds (19%); bend of CH on two C and Ir (16%)", "modes": 1, "harmonic_per_cm": {"r²SCAN+rVV10": 975, "rev-vdW-DF2": 947, "PBEsol": 966}, "bond_Å": {"r²SCAN+rVV10": 1.617, "rev-vdW-DF2": 1.63, "PBEsol": 1.624}, "force_constant_eV_per_Å2": 28.6}, {"assignment": "Si–O stretch of O on Ir and Si", "at": "O98", "share_percent": 75, "modes": 1, "harmonic_per_cm": {"r²SCAN+rVV10": 959, "rev-vdW-DF2": 925, "PBEsol": 934}, "harmonic_with_D_per_cm": 963, "bond_Å": {"r²SCAN+rVV10": 1.62, "rev-vdW-DF2": 1.634, "PBEsol": 1.632}, "force_constant_eV_per_Å2": 25.4}, {"assignment": "bend of CH on two C and Ir", "at": "C130 C131", "modes": 2, "harmonic_per_cm": {"r²SCAN+rVV10": 895, "rev-vdW-DF2": 867, "PBEsol": 867}, "range_per_cm": [895, 925], "harmonic_with_D_per_cm": 697}, {"assignment": "bend of OH on Si", "at": "O105", "share_percent": 55, "mixed_with": "Si–O stretch of OH on Si (19%)", "modes": 1, "harmonic_per_cm": {"r²SCAN+rVV10": 883, "rev-vdW-DF2": 864, "PBEsol": 876}}, {"assignment": "C–C stretch of CH₂ on two C", "at": "C127 C128", "share_percent": 39, "mixed_with": "bend of CH on two C and Ir (19%)", "modes": 2, "harmonic_per_cm": {"r²SCAN+rVV10": 874, "rev-vdW-DF2": 853, "PBEsol": 862}, "range_per_cm": [859, 884], "by_field_per_cm": {"normal": 877, "in_plane": 872}, "bond_Å": {"r²SCAN+rVV10": 1.518, "rev-vdW-DF2": 1.522, "PBEsol": 1.516}, "force_constant_eV_per_Å2": 18.0}, {"assignment": "bend of CH on two C and Ir", "at": "C129 C132", "share_percent": 40, "mixed_with": "skeletal bend at CH on two C and Ir (26%); rock of CH₂ on two C (18%)", "modes": 1, "harmonic_per_cm": {"r²SCAN+rVV10": 851, "rev-vdW-DF2": 825, "PBEsol": 819}, "harmonic_with_D_per_cm": 663, "normal_intensity_km_per_mol": {"r²SCAN+rVV10": 0.7, "rev-vdW-DF2": 0.2, "PBEsol": 0.1}}, {"assignment": "rock of CH₂ on two C", "at": "C127 C128", "modes": 1, "harmonic_per_cm": {"r²SCAN+rVV10": 795, "rev-vdW-DF2": 771, "PBEsol": 762}, "harmonic_with_D_per_cm": 617, "normal_intensity_km_per_mol": {"r²SCAN+rVV10": 1.1, "rev-vdW-DF2": 0.9, "PBEsol": 1.2}, "in_plane_intensity_km_per_mol": {"PBEsol": 0.7}}, {"assignment": "skeletal bend at CH on two C and Ir", "at": "C129 C130 C131", "share_percent": 42, "mixed_with": "antisymmetric Ir–C stretch of CH on two C and Ir (16%)", "coupling_percent": 7, "modes": 2, "harmonic_per_cm": {"r²SCAN+rVV10": 620, "rev-vdW-DF2": 600, "PBEsol": 609}, "range_per_cm": [616, 639], "harmonic_with_D_per_cm": 572, "normal_intensity_km_per_mol": {"r²SCAN+rVV10": 0.2, "rev-vdW-DF2": 0.1, "PBEsol": 0.1}}, {"assignment": "skeletal bend at CH on two C and Ir", "at": "C129 C130 C131", "share_percent": 53, "mixed_with": "skeletal bend at Ir on four C and O (24%)", "modes": 1, "harmonic_per_cm": {"r²SCAN+rVV10": 518, "rev-vdW-DF2": 499, "PBEsol": 498}, "harmonic_with_D_per_cm": 470, "normal_intensity_km_per_mol": {"r²SCAN+rVV10": 0.1, "rev-vdW-DF2": 0.1, "PBEsol": 0.1}}, {"assignment": "antisymmetric Ir–C stretch of CH on two C and Ir", "at": "C129 C132", "share_percent": 66, "mixed_with": "skeletal bend at CH on two C and Ir (18%)", "modes": 1, "harmonic_per_cm": {"r²SCAN+rVV10": 470, "rev-vdW-DF2": 453, "PBEsol": 468}, "harmonic_with_D_per_cm": 440, "normal_intensity_km_per_mol": {"r²SCAN+rVV10": 0.9, "rev-vdW-DF2": 0.7, "PBEsol": 0.4}, "bond_Å": {"r²SCAN+rVV10": 2.079, "rev-vdW-DF2": 2.091, "PBEsol": 2.074}, "force_constant_eV_per_Å2": 9.5}, {"assignment": "skeletal bend at CH on two C and Ir", "at": "C129 C131 C132", "share_percent": 40, "mixed_with": "antisymmetric Ir–C stretch of CH on two C and Ir (30%); skeletal bend at Ir on four C and O (15%)", "modes": 1, "harmonic_per_cm": {"r²SCAN+rVV10": 451, "rev-vdW-DF2": 434, "PBEsol": 442}, "harmonic_with_D_per_cm": 410, "normal_intensity_km_per_mol": {"r²SCAN+rVV10": 1.7, "rev-vdW-DF2": 1.8, "PBEsol": 3.3}}, {"assignment": "symmetric Ir–C stretch of CH on two C and Ir", "at": "C130 C131", "share_percent": 79, "modes": 1, "harmonic_per_cm": {"r²SCAN+rVV10": 426, "rev-vdW-DF2": 415, "PBEsol": 430}, "harmonic_with_D_per_cm": 392, "bond_Å": {"r²SCAN+rVV10": 2.106, "rev-vdW-DF2": 2.118, "PBEsol": 2.097}, "force_constant_eV_per_Å2": 10.2}], "strongest_left_out_for_their_coupling": ["skeletal bend at Ir on four C and O", "Ir–O stretch of O on Ir and Si"], "agreement": "rev-vdW-DF2's wavenumbers lie a mean 2.9% below r²SCAN+rVV10's, and it agrees on the order of 82 of 82 pairs of bands 20 to 200 cm⁻¹ apart. PBEsol's wavenumbers lie a mean 2.7% below r²SCAN+rVV10's, and it agrees on the order of 64 of 64 pairs of bands 20 to 200 cm⁻¹ apart.", "positions_Å": "Si74 1.17 10.64 11.11; Si81 5.06 12.25 11.54; O98 1.25 11.42 12.53; O105 4.96 11.57 13.00; H109 4.61 10.67 13.04; Ir113 0.54 10.78 14.19; C127 0.20 7.94 14.90; C128 -1.17 8.41 14.41; C129 -1.29 9.91 14.58; C130 -0.83 10.56 15.78; C131 0.45 10.13 16.20; C132 1.02 9.13 15.35; H133 0.12 7.23 15.74; H134 0.74 7.42 14.11; H135 -1.30 8.19 13.35; H136 -2.00 7.91 14.93; H137 -2.14 10.37 14.08; H138 -1.31 11.43 16.21; H139 1.00 10.66 16.97; H140 2.09 8.95 15.47"}, "difference_spectrum": {"about": "r²SCAN+rVV10's harmonic spectrum of the moving groups alone, after the step less before, for a field along the normal, with Gaussian lines 20 cm⁻¹ wide at half height. These are its largest peaks above 1060 cm⁻¹ that come from the bands given, each as the km/mol of one line of the same height. A band that only shifts makes a loss beside a gain, though one of the two can be too low or too weak to be listed. Gases aren't included. Nor are any groups that were held, whose intensities can change by as much or more, as an adsorbate screens or turns them.", "peaks": [{"per_cm": 3793, "mostly": "O–H stretch of weakly hydrogen-bonded OH on Si"}, {"per_cm": 3772, "mostly": "O–H stretch of weakly hydrogen-bonded OH on Si"}, {"per_cm": 3697, "mostly": "O–H stretch of weakly hydrogen-bonded OH on Si"}, {"per_cm": 3175, "gain": 6.5, "mostly": "C–H stretch of CH on two C and Ir"}, {"per_cm": 3083, "gain": 2.8, "mostly": "antisymmetric C–H stretch of CH₂ on two C"}, {"per_cm": 3062, "gain": 3.2, "mostly": "antisymmetric C–H stretch of CH₂ on two C"}, {"per_cm": 3009, "gain": 4.5, "mostly": "C–H stretch of CH₂ on two C"}, {"per_cm": 1475, "gain": 1.5, "mostly": "scissor of CH₂ on two C"}, {"per_cm": 1084, "mostly": "bend of CH on two C and Ir"}], "held_groups": "By PBEsol's forces in fields of ±0.1 V/Å, and with each bond as a local mode, the held bonds' stretches' summed normal intensity goes from 36 to 58 km/mol for 6 O–H."}, "run_times": ["r²SCAN+rVV10 relaxation in VASP, after a rough warm-up in PBEsol, 2 runs (112 to 126 atoms): 509 to 1,655 s each on 32 vCPUs (AMD EPYC).", "r²SCAN+rVV10 force constants and dipole derivatives by finite differences in VASP, after a rough warm-up in PBEsol, 11 runs (112 to 126 atoms): 931 to 7,453 s each on 32 vCPUs (AMD EPYC, Intel Xeon).", "rev-vdW-DF2 relaxation in VASP, after a rough warm-up in PBEsol, 2 runs (112 to 126 atoms): 1,349 to 2,158 s each on 16 vCPUs (AMD EPYC).", "rev-vdW-DF2 force constants and dipole derivatives by finite differences in VASP, after a rough warm-up in PBEsol, 9 runs (112 to 126 atoms): 891 to 8,465 s each on 16 vCPUs (AMD EPYC).", "PBEsol relaxation in VASP, after a rough warm-up in PBEsol, 2 runs (112 to 126 atoms): 649 to 1,149 s each on 16 vCPUs (AMD EPYC).", "PBEsol force constants and dipole derivatives by finite differences in VASP, after a rough warm-up in PBEsol, 9 runs (112 to 126 atoms): 467 to 4,376 s each on 16 vCPUs (AMD EPYC).", "PBEsol Born charges by perturbation theory in VASP, after a rough warm-up in PBEsol, 2 runs (112 to 126 atoms): 2,656 to 3,997 s each on 16 vCPUs (AMD EPYC, Intel Xeon).", "PBEsol forces in two fields along the normal in VASP, after a rough warm-up in PBEsol, 2 runs (112 to 126 atoms): 276 to 600 s each on 16 vCPUs (AMD EPYC)."]}